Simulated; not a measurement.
{"formula": "Tl4Nd3DyS8", "space_group": "R-3m", "property": "refractive index and optical absorption", "method": {"name": "r²SCAN+rVV10 by independent particles, moved to HSE06's gap, without excitons, local fields, phonons or spin–orbit coupling", "program": "our DFT code", "known_error": "We have no test with 4f electrons held in the core, and in our tests on 54 other crystals with direct gaps over 1.2 eV, it missed the refractive index measured below the gap by 3% on average."}, "notes": ["If p, d or f levels of Tl form a band edge, spin–orbit coupling mixes them, which can brighten a weak or forbidden transition, though not one that parity forbids, and can shrink the spread between polarisations. The 4f electrons of Nd and Dy are held in the core, so every transition from or to them is missing, and the real crystal can absorb light below these onsets.", "The onsets share the error of HSE06's gap. In our tests on six semiconductors with 4f electrons in the core, HSE06's gap was narrower than the measured one, mostly an edge of absorption, by 0.35 eV on average and by up to 0.6.", "Coordinates of k are in the reciprocal axes of the conventional cell.", "The remaining notes are on the crystal's structure and ground state.", "Nd and Dy are calculated as trivalent, with their 4f electrons held in the core, so those moments and levels are left out. Their PAW files are pslibrary's, regenerated with an added f projector that was set by agreement with VASP.", "The gap in r²SCAN+rVV10 is typically 20 to 30% too narrow, by our tests.", "The ground state's values with spin–orbit coupling are our DFT code's without it, plus the changes that VASP finds in r²SCAN, since our DFT code can't add it with our PAW files that hold 4f electrons in the core."], "values": {"refractive_index_at_long_wavelengths": 2.58, "electronic_permittivity": 6.68, "refractive_index_at_589_nm": 2.77, "refractive_index_at_589_nm_by_polarisation": {"across c": 2.76, "along c": 2.81}, "birefringence_at_long_wavelengths": 0.041, "birefringence_at_589_nm": 0.053, "abbe_number": null, "onset_of_direct_absorption_at_1_per_μm_eV": 2.98, "onset_above_band_gap_eV": 0.92, "onset_of_direct_absorption_at_10_per_μm_eV": 3.79, "direct_absorption_at_589_nm_per_μm": 0, "efficiency_of_an_ideal_solar_cell_0.5_μm_thick_by_direct_absorption_percent": 3.6}, "structure": {"cell": {"a": 8.21, "c": 22.313}, "sites": [["Tl", "3a", 0, 0, 0], ["Tl", "9e", 0.5, 0, 0], ["Nd", "9d", 0.5, 0, 0.5], ["Dy", "3b", 0, 0, 0.5], ["S", "6c", 0, 0, 0.2362], ["S", "18h", 0.1625, 0.8375, 0.5682]], "relaxed_in": "r²SCAN+rVV10", "starting_structure": "a calculated one from the Alexandria database"}, "ground_state": {"method": "r²SCAN+rVV10", "program": "our DFT code", "energy_above_hull_meV_per_atom": 4, "magnetic_order_without_4f_moments": "none"}, "notes_on_the_results": {"notes": ["Every transition is moved up by 0.42 eV, which makes the least direct gap 2.16 eV, as in HSE06. The band gap in HSE06 is 2.06 eV, and without phonons nothing is absorbed between the two. The calculated cell is nearly 4 copies of a smaller one, whose bands it folds together, so the least direct gap here may be an indirect gap of that smaller cell.", "The transition across r²SCAN+rVV10's least direct gap, at the zone-boundary point k = (0, 0, 1.5) in this cell's folded zone, is weak: its Kane energy 2|p|²/m is 0.02 eV, as a mean over polarisations (0.00 across c and 0.05 along c). The first transition at that point whose mean Kane energy is 1 eV or more lies 0.76 eV higher.", "Direct absorption that is under 1 per μm, but can still matter in a thick piece, begins at the least direct gap of 2.16 eV.", "Some polarisation reaches 1 per μm at 2.93 eV, and at 3.18 eV all of them do, a spread of 0.25 eV. By axis, it is first reached at 3.18 eV across c and 2.93 eV along c.", "Up to 9 eV, the mean ε₂, smoothed by 0.1 eV, has peaks of 13 at 5.1 eV and 3.3 at 8.2 eV.", "The mean index rises by 0.1648 from 656 to 486 nm, for an Abbe number of 10.8, which doesn't count, since the crystal absorbs at or near those wavelengths.", "Sunlight (AM1.5G) offers 13.2 mA/cm² above the band gap of 2.06 eV, of which a film 500 nm thick on a mirror, with no reflection at its front, absorbs 2.3 by direct transitions. With only the radiative loss of a perfect absorber with that gap, a film's efficiency would be 3.6%."]}, "run_times": {"this_property": ["Our DFT code, HSE06 single point with band energies (16 atoms, 25 k-points, bands at 3 k-points): 2.7 min on 16 vCPUs (Intel Xeon).", "Our DFT code, r²SCAN+rVV10 single point with independent-particle optics (16 atoms, 50 k-points, 170 bands, k·p interpolation between the k-points): 3.4 min on 4 vCPUs (Intel Xeon).", "Our DFT code, r²SCAN+rVV10 single point with independent-particle optics (16 atoms, 50 k-points, 1 k-point for the optics, 49 empty bands): 51 s on 4 vCPUs (Intel Xeon).", "Together these used 60 vCPU-minutes."]}}